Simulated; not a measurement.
{"formula": "ZnSnSb2", "space_group": "I-42d", "property": "relaxed structure and ground state", "method": {"name": "PBEsol", "program": "dft", "in_general": "The crystal is relaxed with density functional theory in a plane-wave PAW code, using PBEsol, a GGA functional, with spin. DFT starts from a learned potential's guess (PET-MAD or PET-OMat) where that lies near the starting structure, and from the starting structure too where the guess goes far. A few collinear magnetic orders are tried wherever a moment survives, and the relaxation keeps the starting symmetry unless such an order lowers it. All this is at 0 K, for perfectly ordered crystals, without zero-point energy, spin–orbit coupling, a Hubbard U or long-range dispersion forces."}, "values": {"volume_Å3_per_atom": 31.03, "density_g_per_cm3": 5.72, "formation_energy_eV_per_atom": -0.014, "band_gap_eV": 0.0, "magnetic_order": "none"}, "structure": {"cell": {"a": 6.275, "c": 12.61}, "sites": [["Zn", "4a", 0, 0, 0], ["Sn", "4b", 0, 0, 0.5], ["Sb", "8d", 0.2219, 0.25, 0.125]], "relaxed_in": "PBEsol", "starting_structure": "a calculated one from the Materials Project", "before_relaxation": {"space_group": "I-42d", "cell": {"a": 6.312, "c": 12.686}, "sites": [["Zn", "4a", 0, 0, 0], ["Sn", "4b", 0, 0, 0.5], ["Sb", "8d", 0.2242, 0.25, 0.125]]}}, "notes_on_the_results": {"notes": ["Relaxed ZnSnSb₂: space group I-42d, 8 atoms in the primitive cell, 31.03 Å³ per atom, 5.72 g/cm³", "Neighbours: Zn has 4 Sb at 2.62 Å [tetrahedron]. Sn has 4 Sb at 2.83 Å [tetrahedron]. Sb has 2 Zn at 2.62 Å and 2 Sn at 2.83 Å.", "Formation energy: −0.014 eV per atom, from hcp Zn (space group P6_3/mmc), white Sn (space group I4_1/amd; PBEsol puts this form 26 meV per atom lower than grey Sn) and rhombohedral Sb (space group R-3m).", "Magnetism: no moments survive from a start with parallel spins.", "Band gap (PBEsol): none, or under 0.05 eV, as the valence and conduction bands touch or nearly do. The density of states at the Fermi level, averaged over about 0.1 eV, is under 0.02 per eV per atom."]}, "run_times": {"this_calculation": ["PBEsol single point, 4 runs (8 atoms): from 5 s (147 k-points, light settings) to 30 s (36 k-points, spin-polarised) on 4 vCPUs, summing to 72 s.", "PBEsol relaxation (8 atoms, 147 k-points, 4 steps): 27 s on 4 vCPUs (AMD EPYC).", "PBEsol single point with band energies, 2 runs (8 atoms, 200 k-points): 11 s (bands at 4 k-points) and 29 s (bands at 99 k-points) on 4 vCPUs (AMD EPYC).", "PBEsol single point with band energies (8 atoms, 200 k-points, bands at 278 k-points): 16 s on 16 vCPUs (AMD EPYC).", "Together these used 14 vCPU-minutes."]}}